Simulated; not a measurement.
{"formula": "HgMn(SeO4)2", "space_group": "C2/m", "property": "magnetic ground state among collinear orders", "method": {"name": "r²SCAN+U (U = 1.7 eV on Mn)", "program": "dft", "known_error": "On oxides and halides with a U in our tests, it told rightly whether a magnet has a net moment or is an antiferromagnet in 158 of 184, missed measured ordered moments by 0.3 μB on average, and gave an order to 10 of 11 that really have none. Its competing phases and elements may have used any of our builds. Put on one zero, their energies agreed within 0.13 meV per atom in nine of ten, but about one magnetic run in fifty ended in another state."}, "notes": ["The moments are spins alone, and a site's is that within a sphere whose radius is about 0.4 of its atom's shortest bond.", "The values with spin–orbit coupling rest on a further run, with no atom moved and the spins started along c. All the others leave it out.", "In our tests on oxides of divalent Mn or Ni, the gap in r²SCAN with a U was mostly too narrow, by up to 1.8 eV."], "caution": "Some of these results are doubtful; see the notes after them.", "structure": {"cell": {"a": 8.493, "b": 5.676, "c": 7.247, "beta": 93.86}, "sites": [["Hg", "2a", 0, 0, 0], ["Mn", "2c", 0, 0, 0.5], ["Se", "4i", 0.3494, 0, 0.2673], ["O", "4i", 0.2379, 0, 0.4408], ["O", "4i", 0.2533, 0, 0.0601], ["O", "8j", 0.0369, 0.2623, 0.7229]], "relaxed_in": "r²SCAN+U (U = 1.7 eV on Mn)", "starting_structure": "a calculated one from the Alexandria database"}, "values": {"magnetic_order": "antiferromagnetic", "kind_of_order_is_decided_in_this_method": true, "net_moment_μB_per_formula_unit": 0.0, "site_moments_μB": {"Mn": [4.19, -4.19]}, "with_spin_orbit": {"sizes_of_spin_moments_μB": {"Mn": 4.19}}, "without_it_on_the_same_k_points": {"sizes_of_spin_moments_μB": {"Mn": 4.19}}, "list_of_orders": [{"order": "the ground state's order (spins opposed in half of the Mn–Mn pairs at 5.11 Å and none at 7.25 Å)", "energy_meV_per_magnetic_atom": -5.3}, {"order": "spins opposed in half of the Mn–Mn pairs at 5.11 Å and all at 7.25 Å", "energy_meV_per_magnetic_atom": -5.2}, {"order": "spins opposed in none of the Mn–Mn pairs at 5.11 Å and all at 7.25 Å", "energy_meV_per_magnetic_atom": -0.5}, {"order": "parallel spins", "energy_meV_per_magnetic_atom": 0}, {"order": "spins opposed in all of the Mn–Mn pairs at 5.11 Å and none at 7.25 Å", "energy_meV_per_magnetic_atom": 0.1}]}, "ground_state": {"method": "r²SCAN+U", "program": "dft", "energy_above_hull_meV_per_atom": 28}, "notes_on_the_results": {"notes": ["By their coarse meshes of k-points, the list's energies can be several meV off.", "Spins are opposed in half of the Mn–Mn pairs at 5.11 Å and in all at 5.68 Å. The spins form alternating (110) layers, 4.7 Å apart.", "This is the lowest state found from six collinear starts. The list's distances and energies, per Mn, are from rougher runs with fewer k-points, on the structure relaxed from parallel spins. With the full k-points, and relaxed only where that promised a gain, this state lies 5.2 meV per Mn below parallel spins. Relaxing this order promised next to no gain, so its structure is the one to which the parallel start relaxed. The list leaves out further states, from +0.1 up."]}}